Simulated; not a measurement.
{"material": "amorphous SiO₂/largely crystalline HfO₂ with an oxide layer of 50% Sc and 50% Zr", "family": "dipole layers between amorphous silica and largely crystalline hafnia", "design": {"dopant": "Sc", "codopant": "Zr", "share": 50}, "added_cations_1e14_per_cm2": {"Sc": 3.63, "Zr": 3.63}, "method": "Learned potentials made this structure. NEP89 quenched the two films, and PET-MAD relaxed them, and then, with every mass set to 25 u, melted the middle of the stack at 5000 K, held it at 3200 K for 4.5 ps, cooled it to 1400 K in 9 ps and then to 100 K, and relaxed it. r²SCAN at 500 eV (PAW, Γ point, dipole correction) then relaxed it for up to 12 steps, towards 0.12 eV/Å. Atoms tagged 0 stayed where the potentials put them, and those tagged 2 moved as one body. The undoped stacks' and crystalline oxides' values were calculated beforehand in the DFT code, with the same PAW files. A threshold shift is the vacuum step of a blank, which is the same stack with a layer of HfO₂, less this stack's.", "check_against_measurements": "This method missed its check: for six elements, differences between mean shifts were 0.32 V off, where 0.25 was allowed and predicting no change gives 0.44. That supports a large change's direction, and not its size. The other quantities are unchecked. Measured with Sc alone, in other stacks: −0.05 V for a whole film of its oxide, with fixed charge taken out (Adachi et al., ECS Transactions 11(4), 157, 2007). No measured shift was compared for Zr.", "limits": "There is no silicon channel, gate metal or fixed charge, and the layer was put at the interface by hand. The potentials have no explicit long-range electrostatics. PET-MAD's energies favour large dipoles more than r²SCAN's do, so it probably exaggerates differences between layers. The slab's free faces can set its gap. The melt's height is fixed by an assumed volume for each oxide, which the added thickness mostly repeats.", "note": "This is one small glass. Its step scatters from glass to glass by 0.6 to 1.2 V, depending on the layer, so only the mean of many is a prediction. A state's shares are as the DFT code divides it among the atoms, and another division would give other shares.", "zero_of_the_shifts": "The blank only adds HfO₂ to HfO₂, which should shift nothing, yet its vacuum step lies 0.26 ± 0.05 V from that of the stack with no layer, for an unknown cause. So the zero of these shifts is unsure by about that much, and those from the blank were mostly more negative than the measured ones. This layer's mean shift is negative from the blank and positive from the stack with no layer, so the calculation doesn't show which way it moves a threshold.", "threshold_shift_of_all_cells_V": {"mean": -0.01, "standard_error": 0.059, "cells": 127, "mean_from_the_stack_with_no_layer": 0.251}, "r2SCAN": {"vacuum_step_hafnia_less_silica_eV": -1.737, "slab_gap_eV": 3.966, "highest_filled_state_shares": {"O": 0.94, "Si": 0.01, "Hf": 0.02, "Zr": 0.0, "Sc": 0.03}, "lowest_empty_state_shares": {"O": 0.36, "Si": 0.01, "Hf": 0.02, "Zr": 0.48, "Sc": 0.14}, "threshold_shift_V": -0.266, "largest_force_left_eV_per_angstrom": 0.06, "dopants": {"Sc": {"effective_coordination_number": 4.38, "oxygen_bond_angstrom": 2.039, "share_of_its_oxygens_on_Si": 0.44, "share_of_its_oxygens_on_Hf": 0.44}, "Zr": {"effective_coordination_number": 5.04, "oxygen_bond_angstrom": 2.073, "share_of_its_oxygens_on_Si": 0.47, "share_of_its_oxygens_on_Hf": 0.41}}, "Si_O_Si_bridges": 42, "oxygens_on_one_Si": 12, "O_O_bonds": 0}, "structure_from_the_learned_potentials": {"cell_angstrom": [10.5, 10.5, 30.0], "elements": "O O Si O Si Si Si O O O O Si O O O O O O O Si O Si O Si O Si Si O O Si O Si O O O O O Si O O Si O Si Si O O Si O O O O Si Si O O O Si O Si O O O O O O O O Si O Si Si O Hf O O Hf O Hf O O Hf O Hf O O O O O Hf Hf O O Hf O O O O Hf O O Hf O O O O O O O Hf Hf O O O O Hf O Hf O Hf Hf O O Hf Hf Hf O O Hf O O Hf O Hf O O O O Hf O Hf O O O O Zr Zr O O O O O O O O O O Zr O Sc Sc O O O Zr Sc Sc", "tags": "0111000110110110100101010110110110111100010001011111101100011000100111012211111112222121122112112121121111221221212222211222112122222111221121211111111111111111111111", "positions_angstrom": [[1.367, 3.552, 9.523], [0.94, 4.624, 11.991], [6.933, 4.791, 10.111], [4.528, 4.48, 14.16], [2.68, 0.043, 7.728], [1.785, 3.06, 8.027], [7.221, 2.867, 6.412], [4.839, 10.056, 12.824], [9.022, 8.305, 10.965], [1.906, 1.447, 7.96], [6.508, 1.793, 12.404], [4.079, 8.636, 12.72], [5.672, 4.278, 9.115], [0.803, 2.491, 16.362], [5.016, 7.369, 13.145], [3.459, 10.0, 9.074], [2.876, 0.74, 15.459], [0.466, 3.497, 7.102], [2.461, 7.602, 9.054], [1.335, 1.201, 15.601], [6.526, 1.433, 6.01], [1.36, 7.709, 13.581], [8.234, 2.994, 7.764], [7.649, 9.173, 10.967], [9.153, 5.465, 7.034], [6.404, 6.942, 12.337], [7.763, 2.85, 12.353], [6.089, 9.77, 7.244], [7.752, 9.994, 12.352], [5.536, 0.93, 13.36], [8.081, 5.749, 9.352], [10.494, 8.88, 11.281], [1.123, 1.994, 11.63], [5.876, 3.805, 6.625], [9.162, 2.012, 12.506], [0.876, 7.743, 12.038], [6.302, 5.614, 11.406], [1.69, 3.435, 11.144], [10.291, 7.312, 8.347], [7.688, 7.738, 7.822], [4.943, 3.433, 7.935], [7.661, 3.891, 13.58], [8.811, 6.591, 8.155], [9.366, 3.856, 6.882], [3.839, 0.305, 6.58], [3.624, 8.416, 11.2], [5.399, 0.698, 6.977], [3.256, 3.531, 11.739], [5.878, 3.07, 15.994], [6.478, 8.111, 11.221], [2.738, 8.629, 13.702], [1.094, 4.769, 13.622], [5.351, 4.51, 15.586], [5.242, 8.067, 9.034], [7.68, 3.551, 10.869], [0.67, 1.189, 14.126], [3.756, 8.474, 9.606], [8.5, 3.417, 5.492], [6.584, 8.789, 8.412], [4.301, 1.946, 13.626], [1.92, 6.201, 14.039], [1.533, 9.385, 7.431], [3.312, 3.668, 7.725], [7.314, 9.8, 9.461], [9.299, 10.133, 15.146], [0.505, 9.265, 9.824], [5.182, 1.82, 8.167], [0.079, 1.253, 12.63], [6.438, 5.716, 15.481], [3.613, 3.373, 13.354], [1.046, 8.33, 8.61], [10.478, 10.202, 12.187], [8.32, 9.639, 22.974], [4.822, 0.575, 24.501], [6.51, 4.114, 18.9], [1.278, 0.198, 19.143], [1.25, 4.103, 20.832], [4.765, 5.254, 19.07], [6.621, 9.331, 18.863], [4.753, 9.326, 20.788], [10.06, 2.698, 20.468], [10.067, 5.507, 22.692], [1.315, 4.388, 22.978], [3.07, 0.251, 22.689], [3.068, 5.498, 22.683], [4.383, 7.93, 16.191], [10.07, 0.256, 22.681], [9.925, 9.245, 18.594], [1.283, 5.325, 19.065], [6.57, 6.974, 24.074], [1.318, 0.573, 24.502], [3.058, 4.084, 18.999], [4.787, 0.161, 19.219], [1.315, 3.015, 24.452], [3.008, 1.262, 18.889], [1.361, 5.237, 17.041], [4.815, 3.017, 24.456], [8.327, 5.273, 18.902], [3.067, 2.973, 22.496], [3.052, 6.584, 18.582], [6.529, 2.768, 20.402], [8.317, 5.827, 24.508], [1.273, 9.368, 20.7], [1.294, 1.558, 20.693], [1.33, 6.854, 20.495], [10.071, 3.937, 18.861], [10.068, 8.23, 22.495], [6.569, 8.228, 22.491], [6.587, 7.959, 20.326], [10.069, 6.977, 24.08], [4.819, 5.825, 24.497], [4.812, 6.819, 20.419], [10.07, 2.98, 22.494], [8.279, 1.21, 17.155], [3.07, 6.972, 24.07], [3.069, 8.224, 22.487], [10.07, 1.723, 24.076], [6.571, 0.256, 22.684], [6.57, 1.721, 24.079], [3.032, 2.694, 20.424], [8.337, 4.124, 20.765], [8.32, 0.573, 24.502], [1.319, 9.638, 22.973], [3.069, 1.722, 24.08], [9.996, 7.936, 20.273], [4.83, 4.132, 20.841], [8.318, 8.269, 24.447], [3.049, 7.94, 20.276], [4.818, 8.266, 24.445], [8.321, 3.015, 24.449], [4.818, 4.384, 22.977], [6.57, 5.503, 22.686], [8.319, 4.39, 22.979], [3.018, 9.302, 18.687], [6.421, 1.372, 18.818], [6.537, 6.6, 18.493], [1.321, 8.267, 24.446], [4.82, 9.638, 22.973], [4.794, 1.611, 20.686], [8.256, 0.231, 19.057], [1.321, 5.826, 24.503], [8.383, 9.357, 20.78], [6.564, 2.976, 22.498], [8.563, 4.606, 16.881], [3.208, 9.575, 16.536], [10.164, 8.82, 16.378], [7.602, 7.144, 13.442], [1.69, 8.051, 16.524], [10.108, 1.34, 18.869], [0.996, 10.456, 16.774], [4.893, 0.031, 17.158], [2.157, 3.611, 14.08], [8.047, 8.106, 16.07], [8.242, 6.809, 20.435], [0.097, 8.043, 14.508], [4.439, 5.142, 16.827], [7.87, 9.28, 14.231], [10.031, 6.518, 18.739], [8.344, 5.245, 14.788], [6.269, 7.338, 16.662], [6.416, 0.336, 14.664], [8.262, 1.582, 20.567], [10.213, 4.832, 14.366], [2.735, 6.337, 16.378], [6.365, 1.326, 16.59], [9.596, 2.835, 17.154]]}, "structure_after_r2SCAN": {"cell_angstrom": [10.5, 10.5, 30.0], "elements": "O O Si O Si Si Si O O O O Si O O O O O O O Si O Si O Si O Si Si O O Si O Si O O O O O Si O O Si O Si Si O O Si O O O O Si Si O O O Si O Si O O O O O O O O Si O Si Si O Hf O O Hf O Hf O O Hf O Hf O O O O O Hf Hf O O Hf O O O O Hf O O Hf O O O O O O O Hf Hf O O O O Hf O Hf O Hf Hf O O Hf Hf Hf O O Hf O O Hf O Hf O O O O Hf O Hf O O O O Zr Zr O O O O O O O O O O Zr O Sc Sc O O O Zr Sc Sc", "tags": "0111000110110110100101010110110110111100010001011111101100011000100111012211111112222121122112112121121111221221212222211222112122222111221121211111111111111111111111", "positions_angstrom": [[1.367, 3.552, 9.523], [0.781, 4.572, 11.946], [6.901, 4.825, 10.086], [4.359, 4.559, 14.012], [2.68, 0.043, 7.728], [1.785, 3.06, 8.027], [7.221, 2.867, 6.412], [4.62, 10.091, 12.753], [8.959, 8.286, 10.932], [1.906, 1.447, 7.96], [6.338, 1.776, 12.27], [3.94, 8.631, 12.703], [5.672, 4.278, 9.115], [0.623, 2.442, 16.35], [4.94, 7.419, 13.139], [3.459, 10.0, 9.074], [2.591, 0.68, 15.208], [0.466, 3.497, 7.102], [2.461, 7.602, 9.054], [1.092, 1.19, 15.494], [6.526, 1.433, 6.01], [1.182, 7.666, 13.497], [8.234, 2.994, 7.764], [7.605, 9.175, 10.951], [9.153, 5.465, 7.034], [6.298, 6.958, 12.294], [7.607, 2.826, 12.264], [6.089, 9.77, 7.244], [7.696, 10.034, 12.296], [5.371, 0.945, 13.254], [8.081, 5.749, 9.352], [10.428, 8.862, 11.242], [1.005, 1.956, 11.578], [5.876, 3.805, 6.625], [8.991, 1.978, 12.352], [0.815, 7.695, 11.933], [6.211, 5.649, 11.346], [1.581, 3.402, 11.126], [10.291, 7.312, 8.347], [7.688, 7.738, 7.822], [4.943, 3.433, 7.935], [7.474, 3.859, 13.491], [8.811, 6.591, 8.155], [9.366, 3.856, 6.882], [3.839, 0.305, 6.58], [3.552, 8.367, 11.182], [5.399, 0.698, 6.977], [3.133, 3.513, 11.699], [5.708, 3.122, 15.799], [6.401, 8.157, 11.221], [2.58, 8.578, 13.675], [0.894, 4.706, 13.572], [5.165, 4.568, 15.446], [5.242, 8.067, 9.034], [7.606, 3.564, 10.813], [0.334, 1.303, 14.078], [3.756, 8.474, 9.606], [8.5, 3.417, 5.492], [6.584, 8.789, 8.412], [4.184, 1.983, 13.609], [1.71, 6.156, 13.964], [1.533, 9.385, 7.431], [3.312, 3.668, 7.725], [7.314, 9.8, 9.461], [9.134, 10.106, 15.059], [0.505, 9.265, 9.824], [5.182, 1.82, 8.167], [-0.094, 1.246, 12.536], [6.212, 5.806, 15.41], [3.467, 3.388, 13.305], [1.046, 8.33, 8.61], [10.406, 10.171, 12.166], [7.941, 9.57, 22.679], [4.443, 0.506, 24.206], [6.155, 4.03, 18.623], [0.942, 0.144, 18.882], [0.88, 4.039, 20.549], [4.418, 5.194, 18.825], [6.293, 9.187, 18.48], [4.428, 9.263, 20.499], [9.703, 2.628, 20.182], [9.688, 5.438, 22.398], [0.936, 4.319, 22.683], [2.691, 0.182, 22.395], [2.689, 5.43, 22.388], [4.105, 7.853, 16.055], [9.691, 0.187, 22.387], [9.608, 9.202, 18.358], [0.924, 5.264, 18.797], [6.191, 6.906, 23.78], [0.939, 0.504, 24.208], [2.696, 4.032, 18.729], [4.412, 0.097, 18.944], [0.936, 2.946, 24.157], [2.667, 1.21, 18.613], [1.041, 5.2, 16.787], [4.436, 2.948, 24.161], [7.972, 5.21, 18.65], [2.688, 2.904, 22.201], [2.713, 6.52, 18.357], [6.169, 2.692, 20.121], [7.938, 5.758, 24.214], [0.917, 9.303, 20.431], [0.943, 1.5, 20.417], [0.962, 6.793, 20.222], [9.718, 3.885, 18.596], [9.689, 8.161, 22.2], [6.19, 8.159, 22.196], [6.237, 7.893, 20.041], [9.69, 6.908, 23.785], [4.44, 5.756, 24.202], [4.459, 6.759, 20.175], [9.691, 2.911, 22.2], [7.946, 1.204, 16.908], [2.691, 6.903, 23.776], [2.69, 8.155, 22.192], [9.691, 1.654, 23.781], [6.192, 0.187, 22.389], [6.191, 1.652, 23.785], [2.674, 2.635, 20.135], [7.971, 4.055, 20.482], [7.941, 0.504, 24.207], [0.94, 9.569, 22.678], [2.69, 1.653, 23.785], [9.643, 7.87, 20.006], [4.464, 4.056, 20.56], [7.939, 8.2, 24.153], [2.695, 7.871, 20.006], [4.439, 8.198, 24.15], [7.942, 2.946, 24.155], [4.439, 4.315, 22.682], [6.191, 5.434, 22.391], [7.94, 4.321, 22.685], [2.694, 9.241, 18.439], [6.076, 1.268, 18.569], [6.199, 6.514, 18.295], [0.942, 8.198, 24.151], [4.441, 9.569, 22.679], [4.432, 1.544, 20.405], [7.916, 0.175, 18.774], [0.942, 5.757, 24.209], [7.988, 9.3, 20.484], [6.185, 2.908, 22.204], [8.271, 4.582, 16.651], [2.908, 9.503, 16.268], [9.933, 8.714, 16.247], [7.51, 7.107, 13.375], [1.417, 7.97, 16.329], [9.752, 1.268, 18.608], [0.77, 10.398, 16.61], [4.564, -0.01, 16.891], [2.007, 3.596, 14.042], [7.865, 8.088, 15.952], [7.902, 6.746, 20.187], [-0.148, 8.0, 14.319], [4.143, 5.053, 16.651], [7.715, 9.282, 14.144], [9.67, 6.484, 18.452], [8.122, 5.291, 14.646], [6.018, 7.49, 16.582], [6.251, 0.325, 14.534], [7.903, 1.518, 20.286], [10.004, 4.751, 14.293], [2.475, 6.249, 16.176], [6.033, 1.345, 16.395], [9.294, 2.799, 16.871]]}, "run_times": ["melt and quench of 2 cells with the learned potential PET-MAD, 64 runs (166 atoms): 2,042 to 5,586 s each on 4 vCPUs (AMD EPYC, Intel Xeon).", "r²SCAN relaxation, 128 runs (166 atoms): 121 to 901 s each on 16 vCPUs (AMD EPYC, Intel Xeon).", "HSE06 single point, 4 runs (166 atoms): 577 to 1,641 s each on 16 vCPUs (AMD EPYC, Intel Xeon)."]}